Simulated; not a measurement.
{"formula": "SrMoF7", "space_group": "P2_1", "property": "effective masses", "method": {"name": "r²SCAN+U without spin–orbit coupling or phonons, as the bare bands' conductivity masses, averaged over each edge's carriers at 300 K", "program": "The DFT code and BoltzTraP2 26.3.1"}, "notes": ["A carrier's mass is the harmonic mean over directions.", "The distance to the next band is the least at one k-point, among the states within 0.1 eV of the edge.", "A density-of-states mass is that of one band with both spins which would hold as many carriers.", "The moments are held in their order, which a real crystal may have lost at 300 K. Another order, even of nearly the same energy, can halve or double a heavy mass.", "Values are capped at 50 mₑ. A heavier mass is only rough, and the interpolation's noise can make it far too light.", "These masses can depend strongly on the U, and with the same U two codes differed by a quarter in one of our tests. Real carriers in such a crystal may hop as small polarons, which are left out.", "Coordinates of k are in the reciprocal axes of the conventional cell.", "The remaining notes are on the crystal's structure and ground state.", "The gap in r²SCAN+U may be too narrow, but a U on Mo or W can also open a gap in a crystal that is really a metal.", "r²SCAN+U can choose the wrong magnetic order, or give one to a crystal that really has none.", "A U can give moments to a compound with one d electron that really has none, as it does the metal SrVO₃, and VO₂, whose ions really pair.", "With a U, an order of the d orbitals can distort a crystal far more than it really does."], "caution": "Some of these results are doubtful; see the notes after them.", "values": {"electron_mass_mₑ": 47, "electron_masses_by_direction_mₑ": {"along b": 32, "along a": 41, "normal to the ab plane": "over 50"}, "electron_density_of_states_mass_mₑ": 16, "effective_density_of_conduction_states_at_300_K_per_cm3": 1.6e+21, "conduction_bottom_at": "Γ", "distance_to_the_next_conduction_band_of_its_spin_eV": 0.0, "distance_to_the_conduction_bottom_of_the_other_spin_eV": 0.65, "hole_mass_mₑ": 34, "hole_masses_by_direction_mₑ": {"along b": 22, "normal to the ab plane": 26, "along a": "over 50"}, "hole_density_of_states_mass_mₑ": 18, "effective_density_of_valence_states_at_300_K_per_cm3": 2e+21, "valence_top_at": "near k = (0.13, 0, 0.31)", "distance_to_the_next_valence_band_of_its_spin_eV": 0.0, "distance_to_the_valence_top_of_the_other_spin_eV": 2.16}, "structure": {"cell": {"a": 4.887, "b": 7.178, "c": 6.654, "beta": 95}, "sites": [["Sr", "2a", 0.0334, 0, 0.3129], ["Mo", "2a", 0.4624, 0.9955, 0.7795], ["F", "2a", 0.1708, 0.9812, 0.9515], ["F", "2a", 0.1949, 0.8224, 0.6368], ["F", "2a", 0.2004, 0.1807, 0.6486], ["F", "2a", 0.302, 0.2836, 0.198], ["F", "2a", 0.309, 0.7107, 0.2279], ["F", "2a", 0.364, 0.5101, 0.9441], ["F", "2a", 0.4324, 0.4987, 0.4982]], "relaxed_in": "r²SCAN+U (U = 2.7 eV on Mo)", "starting_structure": "a guess, made by putting other elements into another crystal's structure, and relaxing or resizing it with learned potentials"}, "ground_state": {"method": "r²SCAN+U", "program": "dft", "energy_above_hull_meV_per_atom": 0, "magnetic_order": "ferromagnetic", "kind_of_order_is_decided_in_this_method": false}, "notes_on_the_results": {"notes": ["Electrons, whose edge lies at Γ: 31.8 mₑ along b, 41.2 along a and 120 normal to the ab plane, with a harmonic mean of 46.6. Their density-of-states mass, that of one band with both spins which would hold as many carriers as all their valleys do, is 15.9 mₑ. At the edge's own wavevector, the next band of its spin lies 0.11 eV higher. Among the states within 0.1 eV of the edge, that vertical distance falls to zero. The other spin's edge lies about 0.65 eV higher.", "Holes, whose edge lies at a point near k = (0.13, 0, 0.31): 22.1 mₑ along b, 26.2 normal to the ab plane and 180 along a, with a harmonic mean of 33.7. Their density-of-states mass, that of one band with both spins which would hold as many carriers as all their valleys do, is 18.5 mₑ. At the edge's own wavevector, the next band of its spin lies 0.11 eV lower. Among the states within 0.1 eV of the edge, that vertical distance falls to zero. The other spin's edge lies about 2.16 eV lower.", "The remaining notes are on the crystal's structure and ground state.", "The crystal's relaxation began in space group P2_1/m with 18 atoms in the primitive cell, and didn't keep that symmetry.", "The magnetic order is undecided, since the lowest states are too close to rank with confidence."], "on_the_method": {"known_error": "We have no test on magnets or on bands as narrow as its electrons' and holes', whose masses depend strongly on the functional and the U, and whose real carriers often hop as small polarons."}}, "run_times": {"this_property": ["r²SCAN+U single point with band energies, 5 runs (18 atoms, 168 k-points, spin-polarised): from 24 s (bands at 1 k-point) to 1.7 min (bands at 236 k-points) on 16 vCPUs, summing to 5.5 min.", "BoltzTraP2, band interpolation and Boltzmann transport (18 atoms, 4 bands, 268 irreducible k-points): 3 s on 4 vCPUs (AMD EPYC).", "Together these used 88 vCPU-minutes."]}}